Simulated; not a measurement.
{"formula": "V3Cr2Mn", "space_group": "P4/mmm", "property": "Bader charges", "method": {"name": "r²SCAN, with Bader's analysis of the density", "program": "our DFT code", "known_error": "In our tests on over 100 crystals, our DFT code's and VASP's mean charges of an element differed by 0.01 e in the median, and by about 0.3 e at most, in perchlorates, where our DFT code's match a calculation with all the electrons."}, "notes": ["Sites are numbered by element in the order of the structure's list, and are given only where an element's atoms differ by 0.05 e or more.", "A Bader charge is not an oxidation state: in a salt it's usually smaller, and in an alloy it also counts how the atoms share the space.", "Our own script averages the atoms' charges, and gives any maximum of the density on a bond between two like atoms of a non-metal or metalloid to those atoms.", "Electrons between the atoms, as in an electride, count as an atom's unless the density has a maximum there.", "The remaining notes are on the crystal's structure and ground state.", "r²SCAN puts the magnetic metals Cr, Fe and Co too low in energy beside many of their compounds, so one that has been made can seem unstable, most of all where that element is among its competing phases.", "r²SCAN can give a metal moments that are too large, or that the real one lacks, and can choose the wrong order."], "structure": {"cell": {"a": 2.944, "c": 8.814}, "sites": [["V", "1a", 0, 0, 0], ["V", "2g", 0, 0, 0.3325], ["Cr", "2h", 0.5, 0.5, 0.168], ["Mn", "1d", 0.5, 0.5, 0.5]], "relaxed_in": "r²SCAN", "starting_structure": "a calculated one from the Open Quantum Materials Database"}, "values": {"mean_charges_e": {"V": 0.52, "Cr": -0.43, "Mn": -0.69}, "charges_of_unlike_sites_e": {"V1": 0.46, "V2": 0.54}, "mean_basin_volumes_Å3": {"V": 11.4, "Cr": 13.9, "Mn": 14.6}}, "ground_state": {"method": "r²SCAN", "program": "our DFT code", "energy_above_hull_meV_per_atom": 15, "magnetic_order": "ferrimagnetic"}, "run_times": {"this_property": ["Our DFT code, r²SCAN single point with Bader charges (6 atoms, 1,152 k-points, spin-polarised): 78 s on 4 vCPUs (AMD EPYC)."]}}